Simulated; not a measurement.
{"formula": "PmHoO2Te", "space_group": "P2_1/m", "property": "refractive index and optical absorption", "method": {"name": "r²SCAN by independent particles, moved to HSE06's gap, without excitons, local fields, phonons or spin–orbit coupling", "program": "our DFT code", "known_error": "We have no test with 4f electrons held in the core, and in our tests on 54 other crystals with direct gaps over 1.2 eV, it missed the refractive index measured below the gap by 3% on average."}, "notes": ["If p, d or f levels of Te form a band edge, spin–orbit coupling mixes them, which can brighten a weak or forbidden transition, though not one that parity forbids, and can shrink the spread between polarisations. The 4f electrons of Pm and Ho are held in the core, so every transition from or to them is missing, and the real crystal can absorb light below these onsets.", "The onsets share the error of HSE06's gap. In our tests on six semiconductors with 4f electrons in the core, HSE06's gap was narrower than the measured one, mostly an edge of absorption, by 0.35 eV on average and by up to 0.6.", "Coordinates of k are in the reciprocal axes of the conventional cell.", "The remaining notes are on the crystal's structure and ground state.", "Pm and Ho are calculated as trivalent, with their 4f electrons held in the core, so those moments and levels are left out. Their PAW files are pslibrary's, regenerated with an added f projector that was set by agreement with VASP.", "The gap in r²SCAN is usually too narrow, but the 4f levels that are left out, above all Pr's and Tb's, can really lie inside a wide gap, and make the real one narrower still.", "The ground state's values with spin–orbit coupling are our DFT code's without it, plus the changes that VASP finds in r²SCAN, since our DFT code can't add it with our PAW files that hold 4f electrons in the core."], "caution": "Some of these results are doubtful; see the notes after them.", "structure": {"cell": {"a": 6.861, "b": 4.104, "c": 7.825, "beta": 107.09}, "sites": [["Pm", "2e", 0.1768, 0.25, 0.4241], ["Ho", "2e", 0.1564, 0.25, 0.9129], ["O", "2e", 0.9839, 0.25, 0.6282], ["O", "2e", 0.9896, 0.25, 0.1151], ["Te", "2e", 0.5485, 0.25, 0.251]], "relaxed_in": "r²SCAN", "starting_structure": "a calculated one from the Alexandria database"}, "values": {"refractive_index_at_long_wavelengths": 2.37, "electronic_permittivity": 5.61, "refractive_index_at_589_nm": 2.5, "refractive_index_at_589_nm_by_polarisation": {"perpendicular to the bc plane": 2.42, "along b": 2.48, "along c": 2.6}, "birefringence_at_long_wavelengths": 0.131, "birefringence_at_589_nm": 0.178, "abbe_number": null, "onset_of_direct_absorption_at_1_per_μm_eV": 3.22, "onset_above_band_gap_eV": 0.75, "onset_of_direct_absorption_at_10_per_μm_eV": 3.84, "direct_absorption_at_589_nm_per_μm": 0, "efficiency_of_an_ideal_solar_cell_0.5_μm_thick_by_direct_absorption_percent": 1.8}, "ground_state": {"method": "r²SCAN", "program": "our DFT code", "energy_above_hull_meV_per_atom": 1, "magnetic_order_without_4f_moments": "none"}, "notes_on_the_results": {"notes": ["Every transition is moved up by 0.33 eV, which makes the least direct gap 3.08 eV, as in HSE06. The band gap in HSE06 is 2.47 eV, and without phonons nothing is absorbed between the two.", "The transition across r²SCAN's least direct gap, at the zone-boundary point k = (0.5, 0, 0), is weak: its Kane energy 2|p|²/m is 0.97 eV, as a mean over polarisations. The first transition at that point whose mean Kane energy is 1 eV or more lies 0.63 eV higher.", "Some polarisation reaches 1 per μm at 3.10 eV, and at 3.78 eV all of them do, a spread of 0.68 eV. The first polarisation lies along b and the last nearly perpendicular to the bc plane, 90° apart.", "Up to 10 eV, the mean ε₂, smoothed by 0.1 eV, has peaks of 7.5 at 4.3 eV, 7.9 at 5.6 eV and 7.2 at 7.2 eV.", "The mean index rises by 0.1122 from 656 to 486 nm, for an Abbe number of 13.4, which doesn't count, since with phonons the crystal would absorb some of that light across its indirect gap.", "Sunlight (AM1.5G) offers 6.5 mA/cm² above the band gap of 2.47 eV, of which a film 500 nm thick on a mirror, with no reflection at its front, absorbs 0.9 by direct transitions. With only the radiative loss of a perfect absorber with that gap, a film's efficiency would be 1.8%. With so indirect a gap a real film also absorbs with a phonon's help, as silicon does, and could be far more efficient.", "Spin–orbit coupling, which is left out, narrows the least direct gap by an estimated 0.09 eV, and may move the onsets by as much."]}, "run_times": {"this_property": ["Our DFT code, HSE06 single point with band energies, 2 runs (10 atoms, 50 k-points): 78 s (bands at 6 k-points) and 92 s (bands at 1 k-point) on 16 vCPUs.", "Our DFT code, r²SCAN single point with independent-particle optics (10 atoms, 80 k-points, 111 bands, k·p interpolation between the k-points): 2.2 min on 4 vCPUs (Intel Xeon).", "Our DFT code, r²SCAN single point with independent-particle optics (10 atoms, 80 k-points, 1 k-point for the optics, 40 empty bands): 43 s on 4 vCPUs (Intel Xeon).", "Together these used 57 vCPU-minutes."]}}